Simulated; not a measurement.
{"formula": "SrCu3As2", "space_group": "C2/m", "property": "optical response and colour of a metal", "method": {"name": "r²SCAN", "program": "dft", "known_error": "In our tests on 21 metals, its reflectance near 633 nm missed the measured one by 4 percentage points in the median, but by 19 to 28 in copper, TiN and AuAl₂, and in an earlier test by 38 in VN."}, "notes": ["The spectrum is that of independent particles, without local fields or spin–orbit coupling. The free electrons' damping isn't calculated, but taken as 0.1 eV. The transitions between bands are smeared by 0.1 eV, and their lifetimes, which would smooth peaks and dips, are left out.", "A reflectance is a flat surface's at normal incidence, and the colour is that of its mirror reflection in daylight. They and ε are means over polarisations. The film is free-standing and has that mean ε, and the sunlight is AM1.5G. The sphere is far smaller than the wavelength, and a value for a range is a mean over photon energy.", "r²SCAN puts the filled d bands of Cu too high, so any transitions from them begin too low, in a true metal by some tenths of an eV.", "The lowest plasmon is taken as the first energy at which ε₁ rises through zero with an ε₂ under 2, or under 5 if that zero is sharp. The strongest peak of energy loss can lie far higher. Over 8 eV ε₁ often grazes zero, so the plasmon can be many eV wide, and another zero could have counted. Its energy hasn't been tested against measurement."], "structure": {"cell": {"a": 15.437, "b": 4.049, "c": 7.522, "beta": 114.1}, "sites": [["Sr", "4i", 0.143, 0, 0.0608], ["Cu", "4i", 0.0481, 0, 0.3973], ["Cu", "4i", 0.3093, 0, 0.5458], ["Cu", "4i", 0.4109, 0, 0.3619], ["As", "4i", 0.1955, 0, 0.69], ["As", "4i", 0.4782, 0, 0.7909]], "relaxed_in": "r²SCAN", "starting_structure": "a calculated one from the Alexandria database"}, "values": {"unscreened_plasma_energy_of_free_electrons_eV": 3.21, "least_unscreened_plasma_energy_over_polarisations_eV": 2.06, "polarisation_of_plasmon_and_onset": "in the direction in which the crystal conducts best", "lowest_plasmon_eV": 14.66, "interband_onset_eV": null, "reflectance_percent": {"450 nm": 41, "550 nm": 44, "633 nm": 41, "650 nm": 41}, "permittivity_at_633_nm": {"ε1": 7.9, "ε2": 12}, "interband_ε2": {"0.5 eV": 26, "0.75 eV": 18, "1 eV": 12, "1.25 eV": 11, "1.5 eV": 8.9, "2 eV": 11, "3 eV": 12, "5 eV": 8.0}, "colour_CIELAB": {"L*": 72, "a*": -2, "b*": 2, "C*": 3}, "sunlight_absorbed_by_an_opaque_piece_percent": 56, "daylight_through_a_10_nm_film_percent": 32, "width_of_hyperbolic_range_eV": 0.0, "absorption_of_a_small_sphere_in_water_um2_per_um3": {"400 to 700 nm": 14, "700 to 1350 nm": 8.2}, "mean_interband_ε2_from_800_to_2500_nm": 14}, "ground_state": {"method": "r²SCAN", "program": "dft", "energy_above_hull_meV_per_atom": 5, "magnetic_order": "none"}, "notes_on_the_results": {"notes": ["The free electrons' plasma energy is 3.21 eV (4.0 along b, 3.3 at 3° from c and 2.1 nearly perpendicular to the bc plane). The plasmon is given for light polarised in the direction in which the crystal conducts best. That polarisation's ε₁ first rises through zero at 1.24 eV, but with an ε₂ of 5.7 that is too damped to count as a plasmon. The lowest zero that is sharp, or has little loss, is the plasmon at 14.66 eV.", "Up to 8 eV, the mean ε₂ of the transitions between bands has a local peak of 14 at 2.3 eV. For light polarised in the direction in which the crystal conducts best, the ε₂ of the transitions between bands is already over 1 at 0.3 eV, the lowest energy that is looked at, so no onset is given. A clear window, in which it stays under 1 just above the plasmon, is looked for only where the plasmon lies under 5 eV.", "At 633 nm, by axis, ε is 0.95 + 17i along c, 10 + 6.9i along b and 13 + 11i perpendicular to the bc plane. Depending on the polarisation, the reflectance runs from 33 to 50%, a contrast of 17 points.", "Between 0.5 and 5 eV, a small sphere of it in water absorbs with its most prominent peak at 1.17 eV, where its cross-section for each volume is 10 μm² per μm³ and ε is −1.8 + 6.2i for the polarisation that absorbs most. By 5 eV that cross-section has risen further, to 58. The sphere's plasmon needs ε₁ near −3.5 and a small ε₂.", "From 4.74 eV to 6.44 eV, ε₁ is negative for one polarisation and positive for another, and that is the widest of several such stretches. But to count as hyperbolic it has to be larger in size than ε₂ in both, and no such range is 0.05 eV wide. Within that stretch it comes nearest at 6.04 eV, where ε is −1.2 + 7.1i at 44° from a and 0.65 + 6.3i at 20° from c."]}, "run_times": {"this_property": ["r²SCAN single point with independent-particle optics (12 atoms, 288 k-points, 144-point k-mesh for the optics, 172 bands, k·p interpolation between the k-points): 54 s on 16 vCPUs (AMD EPYC)."]}}